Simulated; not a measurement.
{"formula": "Cu8AuZn4", "space_group": "Pmm2", "property": "Mössbauer parameters", "of": {"nucleus": "197Au"}, "method": {"name": "r²SCAN", "program": "dft", "known_error": "Those of linear gold(I) were 11 to 38% too small, and those of square-planar gold(III) up to 1.9 mm/s off, most of all where the measured one is near zero."}, "notes": ["Spin–orbit coupling is left out, which can move the gradients at and beside Au. In our tests it moved some heavy elements' by next to nothing, and Bi's in Bi₂Se₃ by over half."], "caution": "The crystal's structure or ground state is in some doubt; see the notes after the results.", "structure": {"cell": {"a": 2.69, "b": 4.125, "c": 15.076}, "sites": [["Cu", "1a", 0, 0, 0], ["Cu", "1a", 0, 0, 0.2798], ["Cu", "1b", 0, 0.5, 0.0948], ["Cu", "1b", 0, 0.5, 0.7106], ["Cu", "1c", 0.5, 0, 0.4144], ["Cu", "1c", 0.5, 0, 0.6825], ["Cu", "1d", 0.5, 0.5, 0.245], ["Cu", "1d", 0.5, 0.5, 0.5631], ["Au", "1a", 0, 0, 0.8322], ["Zn", "1a", 0, 0, 0.5481], ["Zn", "1b", 0, 0.5, 0.3971], ["Zn", "1c", 0.5, 0, 0.1407], ["Zn", "1d", 0.5, 0.5, 0.9367]], "relaxed_in": "r²SCAN", "starting_structure": "a calculated one from the Alexandria database"}, "values": {"sites": {"Au": {"isomer_shift_mm_per_s": null, "quadrupole_splitting_mm_per_s": 2.3, "Vzz_1e21_V_per_m2": 21.7, "asymmetry": 0.02, "Vzz_axis": "along b"}}}, "ground_state": {"method": "r²SCAN", "program": "dft", "energy_above_hull_meV_per_atom": 72, "magnetic_order": "none"}, "notes_on_the_results": {"notes": ["The parameters are for atoms at rest. Velocities are for the γ ray of 77.3 keV. The splitting has the sign of eQVzz, for the ground level's tabulated quadrupole moment Q of +547 mb (Stone, IAEA, INDC(NDS)-0833, 2021).", "At Au the isomer shift comes out as +2.22 mm/s.", "By Löwdin's projections in the DFT code, Au's d orbitals hold 9.76 electrons, and dxy + dx²−y² − (dxz + dyz)/2 − dz² is −0.04, with z along the axis of Vzz. These counts move charge from anions to cations, so they compare only between sites with like neighbours, and to about 0.03 electron. A positive imbalance makes Vzz more positive, but uneven p orbitals, which aren't counted, often outweigh it.", "The isomer shift is against a source in Pt, from the density at the nucleus by a straight line that is fitted to the measured shifts of 12 sites. It misses those by nearly a fifth of their range, so the shift isn't given as a value.", "The remaining notes are on the crystal's structure and ground state.", "The crystal's relaxation moved far from the starting structure."]}, "run_times": {"this_property": ["r²SCAN single point with electric field gradients (13 atoms, 1,056 k-points): 1.9 min on 4 vCPUs (Intel Xeon).", "r²SCAN single point with electric field gradients on a coarser k-mesh as a check (13 atoms, 504 k-points): 47 s on 4 vCPUs (Intel Xeon).", "r²SCAN single point (13 atoms, 504 k-points): 57 s on 16 vCPUs (Intel Xeon).", "Together these used 26 vCPU-minutes."]}}